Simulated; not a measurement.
{"material": "amorphous SiO₂/largely crystalline HfO₂ with an oxide layer of 50% Eu and 50% Lu, at 10.9×10¹⁴ cations/cm²", "family": "thinner and thicker dipole layers between amorphous silica and largely crystalline hafnia", "design": {"dopant": "Eu", "codopant": "Lu", "share": 50, "cations": 12}, "added_cations_1e14_per_cm2": {"Eu": 5.44, "Lu": 5.44}, "method": "Learned potentials made this structure. NEP89 quenched the two films, and PET-MAD relaxed them, and then, with every mass set to 25 u, melted the middle of the stack at 5000 K, held it at 3200 K for 4.5 ps, cooled it to 1400 K in 9 ps and then to 100 K, and relaxed it. r²SCAN in VASP at 420 eV (PAW, Γ point, dipole correction) then relaxed it for up to 12 steps, towards 0.12 eV/Å. Atoms tagged 0 stayed where the potentials put them, and those tagged 2 moved as one body. A threshold shift is the vacuum step of a blank, which is the same stack with a layer of HfO₂, less this stack's. The learned potential is poor for open 4f shells, so it melted Y in place of Eu, and only the DFT relaxation tells the two apart. There Eu is trivalent, with its 4f electrons held in the core, so their levels are left out of the gap. Our DFT code has no PAW file of Eu, Gd or Yb with 4f in the core, so VASP calculated these cells. The undoped ones are our DFT code's. The blank's layer has as many cations as this one. What HSE06 adds to the blank is taken from a blank with eight. No cell was tested for whether bonds still join the silica to the hafnia.", "check_against_measurements": "At this dose the method failed its check. With La, Al and Y, mean shifts from the blank were 0.37 V off, where predicting no shift gives 0.29, though the three came out in the measured order. From the stack with no layer, which wasn't the check's zero, they were 0.20 V off. The measured values were interpolated or scaled from other doses, and the other elements and quantities are unchecked at this one. No measured shift was compared for Eu. No measured shift was compared for Lu.", "limits": "There is no silicon channel, gate metal or fixed charge, and the layer was put at the interface by hand. The potentials have no explicit long-range electrostatics. PET-MAD's energies favour large dipoles more than r²SCAN's do, so it probably exaggerates differences between layers. The slab's free faces can set its gap. The melt's height is fixed by an assumed volume for each oxide, which the added thickness mostly repeats.", "note": "This is one small glass. Its step scatters from glass to glass by 0.6 to 1.2 V, depending on the layer, so only the mean of many is a prediction. A state's shares are of its weight inside VASP's PAW spheres, and another division would give other shares.", "zero_of_the_shifts": "The blank only adds HfO₂ to HfO₂, which should shift nothing, yet its vacuum step lies 0.41 ± 0.05 V from that of the stack with no layer, for an unknown cause. So the zero of these shifts is unsure by about that much, and those from the blank were mostly more negative than the measured ones.", "threshold_shift_of_all_cells_V": {"mean": -0.545, "standard_error": 0.083, "cells": 128, "mean_from_the_stack_with_no_layer": -0.135}, "r2SCAN": {"vacuum_step_hafnia_less_silica_eV": -0.327, "slab_gap_eV": 4.071, "highest_filled_state_shares": {"O": 0.92, "Si": 0.0, "Hf": 0.07, "Lu": 0.01, "Eu": 0.01}, "lowest_empty_state_shares": {"O": 0.36, "Si": 0.11, "Hf": 0.03, "Lu": 0.14, "Eu": 0.37}, "threshold_shift_V": -1.026, "largest_force_left_eV_per_angstrom": 0.284, "dopants": {"Eu": {"effective_coordination_number": 5.12, "oxygen_bond_angstrom": 2.294, "share_of_its_oxygens_on_Si": 0.39, "share_of_its_oxygens_on_Hf": 0.35}, "Lu": {"effective_coordination_number": 4.95, "oxygen_bond_angstrom": 2.168, "share_of_its_oxygens_on_Si": 0.42, "share_of_its_oxygens_on_Hf": 0.42}}, "Si_O_Si_bridges": 42, "oxygens_on_one_Si": 13, "O_O_bonds": 0}, "structure_from_the_learned_potentials": {"cell_angstrom": [10.5, 10.5, 31.0], "elements": "O O O O Si Si O Si Si Si Si O O Si O O O O Si O O O Si O O O Si Si O Si Si Si Si O O O O Si O O O Si O Si O O O O Si O O O O O O Si Si O Si O O O O O Si O O O O Si O O Hf O O O O O O O O O O O O O O Hf O Hf O Hf O O Hf O O O O O Hf Hf O Hf O O O O O Hf O Hf Hf Hf O Hf O Hf O Hf O O O O O O Hf Hf Hf O Hf O O O Hf Hf Hf O O O O Hf Hf O Lu O Eu O O Eu Lu O Eu O O Lu Eu O Lu O O O Eu Lu Eu O O O O O O O Lu O", "tags": "111001101011111101001001001001000101011101111011100000110100111010100101112111121122211222112212121121212222222112221212121211122212112121121112111111111111111111111111111111", "positions_angstrom": [[1.62, 3.731, 11.295], [1.712, 5.279, 13.466], [3.06, 3.124, 13.745], [1.158, 9.436, 7.515], [10.282, 9.322, 8.322], [9.432, 6.842, 14.922], [4.099, 9.624, 13.264], [3.871, 9.848, 6.83], [2.502, 4.121, 12.611], [7.702, 5.45, 6.781], [3.449, 0.418, 9.607], [5.898, 6.05, 11.257], [1.053, 6.262, 11.143], [1.086, 6.52, 16.708], [6.422, 8.372, 11.506], [10.04, 2.034, 14.345], [6.388, 6.367, 6.582], [2.344, 7.819, 13.006], [8.786, 3.986, 9.174], [4.925, 8.612, 6.66], [10.255, 4.528, 9.573], [4.45, 1.598, 9.151], [5.206, 7.167, 7.343], [10.43, 1.216, 11.654], [5.641, 7.363, 8.908], [8.546, 9.056, 5.742], [7.248, 5.177, 15.906], [4.771, 2.083, 7.638], [7.656, 3.997, 6.047], [1.191, 4.898, 10.197], [1.164, 9.407, 5.904], [3.706, 4.853, 8.238], [9.131, 0.048, 6.145], [4.764, 4.636, 9.472], [3.899, 6.18, 7.302], [8.01, 3.527, 10.462], [9.299, 10.493, 7.774], [7.195, 2.526, 11.408], [3.783, 4.879, 11.968], [5.859, 3.419, 11.731], [9.624, 7.906, 7.861], [0.838, 0.163, 10.79], [8.062, 5.985, 14.598], [9.483, 1.356, 12.978], [3.983, 10.302, 10.978], [0.422, 7.996, 5.496], [1.907, 0.941, 9.836], [6.122, 10.006, 18.239], [5.078, 4.655, 11.047], [3.931, 3.467, 7.406], [6.352, 2.299, 7.506], [4.395, 0.877, 6.595], [0.125, 0.099, 5.438], [2.744, 9.601, 5.645], [1.924, 0.132, 14.776], [3.22, 9.085, 11.949], [9.46, 7.758, 6.225], [10.271, 5.926, 15.937], [7.792, 2.586, 6.852], [8.871, 6.288, 6.005], [8.205, 2.436, 12.744], [6.875, 1.041, 11.051], [3.914, 7.838, 11.013], [8.246, 1.367, 5.862], [5.45, 7.521, 10.535], [8.867, 2.793, 8.063], [6.645, 6.241, 16.892], [2.251, 5.004, 8.937], [7.91, 5.144, 8.387], [1.229, 6.671, 12.734], [3.472, 9.816, 8.418], [10.458, 9.616, 9.899], [8.81, 2.79, 18.211], [4.45, 4.291, 17.198], [1.423, 9.417, 25.559], [8.268, 4.053, 16.456], [9.276, 1.038, 19.232], [3.121, 5.982, 21.804], [7.036, 3.795, 18.986], [6.666, 5.919, 25.562], [2.75, 8.03, 19.969], [5.524, 7.586, 19.742], [1.738, 7.667, 23.742], [9.481, 9.422, 25.51], [9.477, 5.926, 25.517], [5.652, 2.794, 21.534], [2.902, 2.218, 16.616], [5.518, 0.669, 25.131], [4.268, 4.176, 23.549], [8.11, 5.922, 24.04], [5.675, 9.234, 21.683], [1.812, 6.347, 20.016], [4.268, 0.669, 23.544], [6.993, 4.171, 23.746], [7.214, 4.04, 20.964], [6.992, 0.67, 23.746], [3.407, 5.383, 19.191], [4.224, 5.929, 25.507], [1.628, 4.165, 20.283], [8.652, 8.301, 19.611], [5.522, 4.171, 25.134], [5.371, 0.81, 21.726], [6.992, 7.671, 23.749], [3.864, 3.981, 21.087], [1.741, 0.669, 23.742], [9.52, 0.671, 23.556], [9.48, 2.42, 25.511], [6.667, 9.421, 25.562], [1.738, 4.173, 23.736], [2.856, 9.418, 24.026], [4.225, 9.422, 25.499], [2.036, 0.524, 20.99], [2.594, 3.781, 18.092], [0.275, 0.669, 25.137], [9.519, 4.173, 23.557], [5.517, 7.67, 25.135], [1.496, 7.893, 15.9], [0.276, 4.17, 25.138], [4.421, 10.176, 16.205], [0.273, 7.668, 25.14], [0.244, 6.223, 21.291], [1.422, 5.916, 25.56], [8.38, 9.336, 21.972], [1.422, 2.423, 25.553], [2.193, 5.332, 16.567], [8.086, 5.919, 21.823], [9.154, 0.695, 21.283], [2.858, 5.921, 24.029], [8.108, 9.421, 24.038], [4.225, 2.422, 25.498], [10.498, 3.857, 21.466], [6.666, 2.42, 25.558], [0.257, 9.856, 20.889], [1.898, 0.364, 18.958], [8.11, 2.42, 24.037], [9.224, 7.519, 21.428], [2.857, 2.422, 24.024], [0.426, 1.914, 21.431], [3.009, 2.269, 21.939], [9.52, 7.668, 23.556], [7.094, 0.605, 20.675], [4.184, 7.878, 21.335], [6.792, 9.165, 19.892], [4.267, 7.669, 23.546], [6.666, 10.124, 16.183], [1.679, 9.74, 11.808], [4.003, 0.738, 18.238], [6.456, 8.771, 14.46], [5.539, 5.142, 20.784], [0.017, 9.693, 18.644], [0.093, 9.488, 14.768], [9.264, 3.938, 19.994], [6.241, 6.928, 13.53], [9.054, 8.254, 15.523], [8.39, 2.566, 21.966], [3.936, 4.718, 15.294], [6.487, 10.188, 12.718], [7.867, 1.475, 16.757], [7.647, 2.547, 14.989], [8.891, 10.406, 13.393], [0.809, 6.876, 18.269], [6.096, 1.13, 14.494], [3.448, 8.499, 15.081], [5.532, 5.552, 18.618], [3.792, 1.159, 14.651], [10.33, 7.131, 13.519], [0.308, 3.066, 17.658], [4.106, 0.391, 20.325], [3.771, 2.788, 19.325], [2.902, 9.457, 22.013], [6.205, 4.335, 14.922], [10.41, 10.452, 16.617], [0.828, 1.732, 16.081], [4.449, 6.626, 14.629]]}, "structure_after_r2SCAN": {"cell_angstrom": [10.5, 10.5, 31.0], "elements": "O O O O Si Si O Si Si Si Si O O Si O O O O Si O O O Si O O O Si Si O Si Si Si Si O O O O Si O O O Si O Si O O O O Si O O O O O O Si Si O Si O O O O O Si O O O O Si O O Hf O O O O O O O O O O O O O O Hf O Hf O Hf O O Hf O O O O O Hf Hf O Hf O O O O O Hf O Hf Hf Hf O Hf O Hf O Hf O O O O O O Hf Hf Hf O Hf O O O Hf Hf Hf O O O O Hf Hf O Lu O Eu O O Eu Lu O Eu O O Lu Eu O Lu O O O Eu Lu Eu O O O O O O O Lu O", "tags": "111001101011111101001001001001000101011101111011100000110100111010100101112111121122211222112212121121212222222112221212121211122212112121121112111111111111111111111111111111", "positions_angstrom": [[1.607, 3.651, 11.217], [1.762, 5.141, 13.395], [3.049, 2.93, 13.631], [1.158, 9.436, 7.515], [10.282, 9.322, 8.322], [9.521, 6.565, 14.9], [4.207, 9.405, 13.213], [3.871, 9.848, 6.83], [2.516, 3.973, 12.534], [7.702, 5.45, 6.781], [3.504, 0.384, 9.63], [5.95, 5.89, 11.196], [1.058, 6.202, 11.109], [1.178, 6.151, 16.616], [6.551, 8.186, 11.44], [10.033, 1.923, 14.29], [6.388, 6.367, 6.582], [2.374, 7.689, 12.975], [8.786, 3.986, 9.174], [4.925, 8.612, 6.66], [10.258, 4.542, 9.506], [4.45, 1.598, 9.151], [5.206, 7.167, 7.343], [10.519, 1.122, 11.645], [5.641, 7.363, 8.908], [8.546, 9.056, 5.742], [7.338, 4.882, 15.834], [4.771, 2.083, 7.638], [7.656, 3.997, 6.047], [1.186, 4.854, 10.165], [1.164, 9.407, 5.904], [3.706, 4.853, 8.238], [9.131, 0.048, 6.145], [4.798, 4.6, 9.417], [3.899, 6.18, 7.302], [8.112, 3.5, 10.512], [9.299, 10.493, 7.774], [7.253, 2.365, 11.279], [3.825, 4.703, 11.908], [5.884, 3.223, 11.586], [9.624, 7.906, 7.861], [0.912, 0.07, 10.784], [8.166, 5.717, 14.553], [9.548, 1.193, 12.938], [4.069, 10.206, 10.964], [0.422, 7.996, 5.496], [1.966, 0.899, 9.869], [6.227, 9.497, 18.079], [5.118, 4.508, 10.987], [3.931, 3.467, 7.406], [6.352, 2.299, 7.506], [4.395, 0.877, 6.595], [0.125, 0.099, 5.438], [2.744, 9.601, 5.645], [1.946, -0.161, 14.663], [3.294, 8.946, 11.913], [9.46, 7.758, 6.225], [10.392, 5.575, 15.798], [7.792, 2.586, 6.852], [8.871, 6.288, 6.005], [8.18, 2.154, 12.669], [6.976, 0.9, 10.814], [3.98, 7.703, 11.003], [8.246, 1.367, 5.862], [5.51, 7.388, 10.524], [8.867, 2.793, 8.063], [6.69, 5.908, 16.831], [2.251, 5.004, 8.937], [7.91, 5.144, 8.387], [1.272, 6.538, 12.701], [3.472, 9.816, 8.418], [10.476, 9.582, 9.892], [8.884, 2.399, 18.095], [4.554, 3.878, 17.041], [1.435, 8.93, 25.316], [8.335, 3.744, 16.382], [9.343, 0.622, 19.038], [3.147, 5.512, 21.603], [7.086, 3.342, 18.85], [6.678, 5.432, 25.318], [2.824, 7.556, 19.751], [5.59, 7.082, 19.574], [1.75, 7.179, 23.499], [9.493, 8.935, 25.266], [9.489, 5.439, 25.273], [5.672, 2.307, 21.355], [2.912, 1.909, 16.465], [5.53, 0.182, 24.887], [4.28, 3.689, 23.306], [8.122, 5.435, 23.796], [5.705, 8.759, 21.475], [1.874, 5.886, 19.871], [4.28, 0.182, 23.3], [7.006, 3.684, 23.503], [7.254, 3.563, 20.822], [7.004, 0.183, 23.502], [3.47, 4.981, 19.01], [4.236, 5.442, 25.264], [1.67, 3.723, 20.042], [8.708, 7.785, 19.406], [5.534, 3.683, 24.89], [5.494, 0.323, 21.549], [7.004, 7.184, 23.505], [3.926, 3.508, 20.939], [1.753, 0.182, 23.498], [9.532, 0.183, 23.312], [9.492, 1.933, 25.267], [6.679, 8.934, 25.318], [1.75, 3.686, 23.493], [2.868, 8.931, 23.782], [4.237, 8.934, 25.255], [2.059, 0.062, 20.827], [2.65, 3.406, 17.944], [0.287, 0.181, 24.893], [9.531, 3.686, 23.313], [5.53, 7.183, 24.891], [1.54, 7.597, 15.915], [0.288, 3.682, 24.894], [4.559, 9.936, 16.064], [0.285, 7.18, 24.897], [0.289, 5.726, 21.125], [1.434, 5.428, 25.317], [8.398, 8.837, 21.724], [1.435, 1.935, 25.31], [2.316, 5.002, 16.43], [8.115, 5.449, 21.612], [9.193, 0.224, 21.048], [2.87, 5.433, 23.785], [8.12, 8.934, 23.794], [4.237, 1.934, 25.254], [10.599, 3.399, 21.274], [6.678, 1.933, 25.314], [0.291, 9.393, 20.68], [1.952, -0.073, 18.798], [8.122, 1.933, 23.793], [9.278, 7.023, 21.215], [2.869, 1.935, 23.78], [0.44, 1.453, 21.225], [2.967, 1.851, 21.731], [9.532, 7.18, 23.312], [7.146, 0.099, 20.432], [4.233, 7.414, 21.132], [6.867, 8.635, 19.722], [4.279, 7.182, 23.302], [6.764, 9.845, 16.092], [1.762, 9.586, 11.73], [4.069, 0.372, 18.121], [6.623, 8.556, 14.377], [5.581, 4.659, 20.633], [0.099, 9.167, 18.397], [0.158, 9.186, 14.66], [9.311, 3.478, 19.861], [6.336, 6.666, 13.485], [9.18, 7.956, 15.575], [8.365, 2.037, 21.752], [4.053, 4.407, 15.185], [6.648, 10.037, 12.606], [7.914, 1.155, 16.626], [7.693, 2.286, 14.92], [9.044, 10.199, 13.328], [0.828, 6.425, 18.171], [6.181, 0.898, 14.402], [3.518, 8.23, 15.066], [5.592, 5.082, 18.5], [3.857, 0.925, 14.501], [10.37, 6.971, 13.485], [0.363, 2.716, 17.533], [4.132, -0.014, 20.232], [3.832, 2.4, 19.16], [2.91, 8.956, 21.79], [6.304, 4.095, 14.79], [10.441, 10.2, 16.433], [0.87, 1.455, 15.936], [4.501, 6.335, 14.565]]}, "run_times": ["melt and quench of 2 cells with the learned potential PET-MAD, 64 runs (174 atoms): 2,977 to 5,186 s each on 4 vCPUs (AMD EPYC, Intel Xeon).", "r²SCAN relaxation in VASP, 128 runs (174 atoms): 2,202 to 7,858 s each on 16 vCPUs (AMD EPYC, Intel Xeon).", "HSE06 single point in VASP, 4 runs (174 atoms): 1,638 to 2,605 s each on 16 vCPUs (AMD EPYC, Intel Xeon)."]}